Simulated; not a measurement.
{"formula": "Mg3Pd4Al7", "space_group": "C2/m", "property": "orbital make-up of the electronic states", "method": {"name": "r²SCAN, with Löwdin's projections of the states", "program": "our DFT code", "known_error": "In our tests on 61 crystals, our DFT code and VASP agreed within 0.05 eV on a centre and 1 point on a share nine times in ten, but another choice of orbitals often changes a share by 10 to 60% of itself, and typically moves a centre by 0.1 eV, or by 0.3 for an early metal's d and 0.7 for a metal's p."}, "notes": ["Our DFT code projects the states on free atoms' orbitals, made orthogonal by Löwdin's method, and our own script averages over energy, so counts and shares are approximate.", "A shell's centre is the mean energy of the middle 80% of its filled states, over all its element's atoms, and its marks are the means around their 10% and 90% points. Its count includes its share of the bonds, so a formally empty shell has one too.", "Energies are from the Fermi level, and states are counted down to −12 eV, or −17 for Al 3p. A shell may have gaps between its marks, so its centre is a mean and needn't be a level. Weight in a distant band can pull a mark far out, and the centre too.", "Densities of states are of both spins, and are converged to about 5%, except beside narrow peaks and in dips. Those at the Fermi level are averaged over about 0.1 eV, so beside a steep edge they take in its tail.", "The rest of the states lies in shells that aren't named, such as most elements' outer s, or in no orbital, as between the atoms. Most metals' empty p shells aren't projected on, so their neighbours' counts and shares take in part of that weight."], "values": {"filled_shells": {"Pd 4d": {"electrons_per_atom": 9.4, "centre_eV": -4.2, "lower_mark_eV": -5.4, "upper_mark_eV": -2.7}, "Al 3p": {"electrons_per_atom": 2.4, "centre_eV": -3.63, "lower_mark_eV": -7.4, "upper_mark_eV": -0.7}}, "states_at_the_fermi_level_per_eV_per_atom": 0.31, "mean_states_per_eV_per_atom_in_ranges_from_the_fermi_level": {"−1.5 to 0 eV": 0.34, "−0.3 to 0 eV": 0.3, "0 to 0.3 eV": 0.29, "0 to 1.5 eV": 0.31}, "shares_at_the_fermi_level_percent": {"Al 3p": 58, "Pd 4d": 14, "the rest": 27}, "states_at_the_fermi_level_per_eV_per_atom_of_its_element": {"Pd 4d": 0.16, "Al 3p": 0.37}}, "structure": {"cell": {"a": 14.317, "b": 4.134, "c": 9.225, "beta": 119.53}, "sites": [["Mg", "2a", 0, 0, 0], ["Mg", "4i", 0.3172, 0, 0.3153], ["Pd", "4i", 0.114, 0, 0.8153], ["Pd", "4i", 0.3194, 0, 0.7177], ["Al", "2c", 0, 0, 0.5], ["Al", "4i", 0.1573, 0, 0.4155], ["Al", "4i", 0.318, 0, 0.9877], ["Al", "4i", 0.4918, 0, 0.7142]], "relaxed_in": "r²SCAN", "starting_structure": "a calculated one from the Alexandria database"}, "ground_state": {"method": "r²SCAN", "program": "our DFT code", "energy_above_hull_meV_per_atom": 91, "magnetic_order": "none"}, "notes_on_the_results": {"notes": ["Within 1.5 eV of the Fermi level the density of states, per eV and atom and averaged over about 0.1 eV, is highest (0.37) at −1.05 eV. Within 1.5 eV of the Fermi level it is lowest (0.28) at +0.20 eV."]}, "run_times": {"this_property": ["Our DFT code, r²SCAN single point with density of states (14 atoms, 10×10×10 k-mesh, 18×18×18 k-mesh for the density of states): 3.5 min on 16 vCPUs (Intel Xeon)."]}}